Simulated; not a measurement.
{"formula": "HgCd2S3", "space_group": "Cmc2_1", "property": "point defect", "of": {"defect": "In on Cd's site"}, "method": {"name": "r²SCAN+rVV10 supercell at one k-point, searched from several starting structures in PBEsol, corrected for its size, and set against HSE06's band edges", "program": "VASP 6.6.1, with our DFT code for the band edges and the permittivity, and pydefect 0.10.1 for the correction"}, "notes": ["Charges from +1 to −1 were calculated, in a supercell of 48 atoms whose images lie 9.9 Å apart. There, at one mean-value k-point, away from Γ, VASP relaxed eleven defect structures with PBEsol, and then, with r²SCAN+rVV10, the best at each charge that the defect held. A relaxation stops, often at its first step in the second functional, once it is predicted to gain under 4 meV more in the first or 8 meV in the second, and that gain is counted. One that runs out of steps may have up to 50 meV left. The size correction (after Kumagai and Oba) uses a static permittivity of 11.0 to 12.2 by axis.", "Only the nearest neighbours are listed, so longer bonds may be left out.", "The remaining notes are on the crystal's structure and ground state.", "Without spin–orbit coupling, a narrow gap in r²SCAN+rVV10 of a compound of Sb, Te, Hg or Tl can be too wide as well as too narrow."], "caution": "Some of these results are doubtful; see the notes after them.", "structure": {"cell": {"a": 12.447, "b": 7.189, "c": 6.767}, "sites": [["Hg", "4a", 0, 0.1678, 0], ["Cd", "8b", 0.1669, 0.3331, 0.4997], ["S", "4a", 0, 0.1683, 0.6216], ["S", "8b", 0.1679, 0.3351, 0.125]], "relaxed_in": "r²SCAN+rVV10", "starting_structure": "a calculated one from the Alexandria database"}, "values": {"host_band_gap_eV": 1.61, "stable_charges": [1, 0], "transition_levels": [{"charges": "+1/0", "above_valence_band_eV": 1.6, "below_conduction_band_eV": 0.01, "kind": "shallow donor"}], "formation_energy_with_fermi_level_at_valence_band_top_eV": {"+1": -1.13, "0": 0.47}, "formation_energy_with_fermi_level_in_mid_gap_eV": -0.32, "growth_for_these_energies": {"favours_the_defect": "most", "chemical_potentials_from_elements_at_0_K_eV": {"In": -1.36, "Cd": -1.09}, "in_equilibrium_with": ["the phases into which the crystal would decompose, in its place", "elemental Hg", "solid CdS from the Materials Project", "solid HgS from the Materials Project", "solid CdIn₂S₄ from the Materials Project"]}}, "ground_state": {"method": "r²SCAN+rVV10", "program": "our DFT code", "energy_above_hull_meV_per_atom": 17, "magnetic_order": "none"}, "notes_on_the_results": {"notes": ["Aligned by the mean electrostatic potential, HSE06's valence-band top lies 0.36 eV below r²SCAN+rVV10's, and its conduction-band bottom 0.28 eV above r²SCAN+rVV10's, whose gap is 0.98 eV with the supercell's settings. These values leave out spin–orbit coupling, which narrows the ground state's gap by 0.02 eV. Unless it is said below, a deep level stays put while those edges move, so its depth changes by that edge's shift.", "The level (+1/0) is shallow: no deeper state of its electron was found by a search that began in PBEsol, and a hydrogen-like model with a calculated band mass of 0.13 free-electron masses binds it by roughly 0.014 eV.", "At a charge of +1, it has 4 S at 2.46 Å, where Cd had 4 S at 2.53 Å.", "These energies put the crystal 17 meV per atom above its competing phases of other formulas, which is within the functional's error, so it is taken as level with them, which narrows the chemical potentials' range or fixes them.", "At a charge of −1 the extra electrons spread widely from each of the search's usual starting structures that settled in PBEsol, whose conduction band lies too low. So four distorted starting structures were relaxed again at a k-point where that band lies 0.90 eV higher. The lowest structure that kept those electrons localised was relaxed in r²SCAN+rVV10 at the usual k-point, and kept them there too.", "With the Fermi level at the valence-band top, the formation energy is 3.39 eV at a charge of −1. By these runs that charge is never stable, and in a larger cell the defect may not keep it.", "With the Fermi level less than 1.13 eV above the valence-band top its energy is below zero, so it would form until it had pushed the Fermi level back."], "on_the_method": {"known_error": "Twenty donors' levels were 0.15 eV from measured ones on average, but the seven deeper than 0.1 eV were 0.4 off and the worst 1.4; formation energies were 0.5 eV off for Schottky and Frenkel pairs, nearly all in halides, and a like calculation of neutral oxygen vacancies was 0.8 eV off."}}, "run_times": {"this_property": ["Our DFT code, r²SCAN single point, 2 runs (12 atoms): 9 s (36 k-points) and 24 s (128 k-points) on 4 vCPUs (AMD EPYC).", "Our DFT code, r²SCAN single point with band energies, 2 runs (12 atoms, 36 k-points): 11 s (bands at 4 k-points) and 29 s (bands at 55 k-points) on 4 vCPUs (AMD EPYC).", "Our DFT code, HSE06 single point (12 atoms, 64 k-points): 2.5 min on 16 vCPUs (Intel Xeon).", "Our DFT code, r²SCAN single point with band energies (12 atoms, 64 k-points, bands at 4 k-points): 25 s on 4 vCPUs (Intel Xeon).", "Our DFT code, r²SCAN DFPT Γ-point phonons, permittivity and Born charges with their ground state (12 atoms, 96 k-points, 336-point k-mesh for the density and further k-points of its own for the field's response): 4.8 min on 16 vCPUs (Intel Xeon).", "pydefect, finite-size charge corrections, 11 runs: 2 to 3 s each on 4 vCPUs (Intel Xeon), summing to 25 s.", "Its runs, timed or not, include those on the perfect crystal, and any on an element, but not those behind its hull of competing phases."]}}